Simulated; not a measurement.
{"formula": "CuHfF6", "space_group": "C2/m", "property": "a calculation that gave no result", "of": {"calculation": "magnetocrystalline anisotropy", "settings": {"functional": "r2SCAN", "self-consistent": false}}, "method": {"name": "magnetocrystalline anisotropy, for the crystal as relaxed in r²SCAN+U (U = 3 eV on Cu)", "program": "dft"}, "notes": ["The remaining notes are on the crystal's structure and ground state.", "In our tests on five chlorides and bromides, the gap in r²SCAN with a U was up to 1.5 eV too narrow. We have tested no fluoride, whose gap may be several eV too narrow.", "r²SCAN+U can choose the wrong magnetic order, or give one to a crystal that really has none."], "structure": {"cell": {"a": 7.701, "b": 8.138, "c": 5.502, "beta": 133.75}, "sites": [["Cu", "2a", 0, 0, 0], ["Hf", "2b", 0, 0.5, 0], ["F", "4g", 0, 0.2558, 0], ["F", "4i", 0.1966, 0, 0.9083], ["F", "4i", 0.3008, 0, 0.5062]], "relaxed_in": "r²SCAN+U (U = 3 eV on Cu)", "starting_structure": "a calculated one, made by putting other elements into a structure from the Materials Project or the Crystallography Open Database and relaxing it with the learned potential PET-OMat"}, "ground_state": {"method": "r²SCAN+U", "program": "dft", "energy_above_hull_meV_per_atom": 37, "magnetic_order": "antiferromagnetic"}, "notes_on_the_results": {"notes": ["The anisotropy is not settled, since second variation couldn't be solved, and self-consistent runs alone aren't made for an order of so low a symmetry. The finest k-mesh has 32 points, with a smearing of 0.05 eV."]}, "run_times": {"this_calculation": ["r²SCAN single point with force-theorem magnetic anisotropy, stopped by an error (16 atoms, 32 k-points, spin-polarised): 50 s on 16 vCPUs (AMD EPYC).", "r²SCAN single point (16 atoms, 32 k-points, spin-polarised): 39 s on 4 vCPUs (AMD EPYC).", "pymatgen, Ewald sums of magnetic dipoles: 1 s on 4 vCPUs (AMD EPYC).", "Together these used 16 vCPU-minutes."]}}